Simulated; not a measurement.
{"formula": "AgAl2O(BO3)2", "space_group": "C2", "property": "refractive index and optical absorption", "method": {"name": "r²SCAN by independent particles, moved to HSE06's gap, without excitons, local fields, phonons or spin–orbit coupling", "program": "dft", "known_error": "We have no test on magnets, and in our tests on 54 other crystals with direct gaps over 1.2 eV, it missed the refractive index measured below the gap by 3% on average."}, "notes": ["The onsets share the error of HSE06's gap. We have no test on such magnets, and in our tests on 44 magnetic insulators of 3d metals HSE06 missed the measured gap by 0.7 eV on average.", "Coordinates of k are in the reciprocal axes of the conventional cell.", "The remaining notes are on the crystal's structure and ground state.", "r²SCAN can choose the wrong magnetic order, or give one to a crystal that really has none."], "caution": "Some of these results are doubtful; see the notes after them.", "values": {"refractive_index_at_long_wavelengths": 1.84, "electronic_permittivity": 3.39, "refractive_index_at_589_nm": 2.59, "refractive_index_at_589_nm_by_polarisation": {"along a": 1.4, "along b": 2.47, "perpendicular to the ab plane": 3.48}, "birefringence_at_long_wavelengths": 0.144, "birefringence_at_589_nm": 2.078, "abbe_number": null, "onset_of_direct_absorption_at_1_per_μm_eV": 1.84, "onset_above_band_gap_eV": 0.13, "onset_of_direct_absorption_at_10_per_μm_eV": 2.02, "direct_absorption_at_589_nm_per_μm": 25, "efficiency_of_an_ideal_solar_cell_0.5_μm_thick_by_direct_absorption_percent": 23.7}, "structure": {"cell": {"a": 8.294, "b": 4.771, "c": 8.281, "beta": 110.64}, "sites": [["Ag", "2a", 0, 0, 0], ["Al", "4c", 0.0872, 0.4629, 0.7163], ["B", "4c", 0.2166, 0.4628, 0.1941], ["O", "2b", 0, 0.4533, 0.5], ["O", "4c", 0.0621, 0.3411, 0.1863], ["O", "4c", 0.1502, 0.7986, 0.806], ["O", "4c", 0.2261, 0.7488, 0.1949]], "relaxed_in": "r²SCAN", "starting_structure": "a calculated one from the Open Quantum Materials Database"}, "ground_state": {"method": "r²SCAN", "program": "dft", "energy_above_hull_meV_per_atom": 108, "magnetic_order": "ferromagnetic", "kind_of_order_is_decided_in_this_method": false}, "notes_on_the_results": {"notes": ["Every transition is moved up by 1.22 eV, which makes the least direct gap 1.84 eV, as in HSE06. The band gap in HSE06 is 1.72 eV, and without phonons nothing is absorbed between the two.", "The transition across r²SCAN's least direct gap, at the zone-boundary point k = (1, 0, −0.5), is weak: its Kane energy 2|p|²/m is 0.06 eV, as a mean over polarisations. No transition at that point up to 3.0 eV higher has a mean Kane energy of 1 eV.", "Some polarisation reaches 1 per μm at 1.84 eV, and at 1.95 eV all of them do, a spread of 0.11 eV. The first polarisation lies at 11° from a and the last along b, 90° apart.", "Up to 9 eV, the mean ε₂, smoothed by 0.1 eV, has peaks of 4.3 at 2.1 eV, 1.2 at 3.7 eV and 1.0 at 4.6 eV.", "Light of 589 nm lies above the direct gap, so the index there is the real part of a complex one, which we haven't tested and which can change fast with the wavelength. The mean index doesn't rise from 656 nm to 486, where it is 2.43 and 1.58, so it has no Abbe number.", "Sunlight (AM1.5G) offers 22.0 mA/cm² above the band gap of 1.72 eV, of which a film 500 nm thick on a mirror, with no reflection at its front, absorbs 18.2 by direct transitions. With only the radiative loss of a perfect absorber with that gap, a film's efficiency would be 23.7%. That is as uncertain as the absorption near the edge.", "The shift exceeds the gap that it corrects, so the strength of the absorption near the edge is uncertain. Where that absorption is strong, the index is uncertain too, even at long wavelengths. In a magnet one shift for all transitions is crude, and those within an ion's own shell, which colour many such crystals, are missing. Local fields, which are strong in a molecule or a molecular ion, would lower the index most along its bonds, and can halve the birefringence.", "The remaining notes are on the crystal's structure and ground state.", "The crystal's relaxation began in space group R32 with 12 atoms in the primitive cell, and didn't keep that symmetry.", "The magnetic order is undecided, since the lowest states are too close to rank with confidence.", "Without a U, the gap in r²SCAN of a compound with moments on an open d shell can be several times too narrow."]}, "run_times": {"this_property": ["HSE06 single point with band energies (12 atoms, 64 k-points, bands at 5 k-points, spin-polarised): 40 s on 16 vCPUs (AMD EPYC).", "r²SCAN single point with independent-particle optics (12 atoms, 240 k-points, 120-point k-mesh for the optics, 72 bands, k·p interpolation between the k-points, spin-polarised): 31 s on 16 vCPUs (AMD EPYC).", "r²SCAN single point with independent-particle optics (12 atoms, 240 k-points, 1 k-point for the optics, 16 empty bands, spin-polarised): 33 s on 16 vCPUs (AMD EPYC).", "Together these used 28 vCPU-minutes."]}}